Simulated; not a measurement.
{"material": "ZnO with Li on 16.7% of the cation sites and Ga on 16.7% of the cation sites, stress-free", "series": ["ZnO with 8 Li on cation sites and 8 X on cation sites, in a cell of 48 formula units, stress-free: the element X changes", "ZnO with n Li on cation sites and n Ga on cation sites, in a cell of 48 formula units, stress-free: the number n changes"], "method": "Plane-wave PAW DFT in our DFT code, with static nuclei, in a neutral periodic cell of 48 formula units, Zn32Li8Ga8O48. Structures were searched with the learned potential PET-MAD, which also proposed the steps, and relaxed on r²SCAN+rVV10's forces at the k-point (¼, ¼, ¼). Values in r²SCAN, PBEsol and LDA are each relaxed again in that functional, on its own lattice, and HSE06's are single points on the r²SCAN+rVV10 structures. Energies, gaps and charges are taken on four k-points that include Γ, after a search for lower electronic states, which also tries spin in the main method, and in the others if the gap is narrow. A gap is between the last filled and the first empty level there, a defect's included. The smooth cutoff is centred at 570 eV, or 510 eV in HSE06. The cell's size and c/a are free, and it keeps its hexagonal or cubic shape. The cations are in one fixed quasi-random arrangement. Coordinations are Hoppe's effective ones, with their weighted bond lengths. The layered structure is the wurtzite's own cell, relaxed with each column's mean buckling held at zero, so it needn't be a minimum. Rock salt and zinc blende have a quasi-random arrangement of their own. Two cells' levels are lined up by the mean electrostatic potential at their O atoms. There is no vibrational, surface or interface energy.", "known_errors": ["The checks against measurements give mean differences, for r²SCAN+rVV10 unless another method is named. Our marks were set beforehand. A value's is in brackets, and changes between compositions or stresses have to be within 50% of their size, with 80% going the right way.", "The lattice constant a, against AlScN and GaScN films: 0.8% off on 13 values (mark 1%); the changes are 31% off; 9 of 9 go the right way. This met our marks.", "The ratio c/a, against AlScN, AlBN, GaScN and ZnMgO films: 0.9% off on 20 values (mark 1.5%); the changes are 33% off; 12 of 12 go the right way. This met our marks.", "The HSE06 gap, against AlScN, AlBN, AlYN and ZnMgO films: 12% off on 13 values (mark 10%); the changes are 39% off; 7 of 8 go the right way. This missed our marks.", "The dopant's share past which rock salt is lower than wurtzite, against where it first appears in films: 33% off on 4 values (mark 25%). This missed our marks. It's 49% against 35 to 40% in AlScN, 37% against 58% in ZnMgO, and 19% against 30% in AlCrN.", "Other dopants weren't checked, nor the effects of vacancies or strain.", "VASP's r²SCAN+rVV10 differs by 1% on 7 energies (of 339 meV per formula unit on average).", "In undoped crystals, on 33 energies (of 350 meV per formula unit on average), the differences from the RPA are 3% for r²SCAN+rVV10, 5% for r²SCAN, 9% for PBEsol, 6% for LDA and 4% for HSE06.", "A doped cell's stress-free phases are searched twice, the second time harder. So a lower form may remain.", "Another quasi-random arrangement of the dopants changed 36 energies between phases by 5% on average, and 27 meV per formula unit at most."], "energy_over_the_wurtzite_phase_meV_per_formula_unit": {"layered hexagonal (held flat)": {"r²SCAN+rVV10": 72.3, "r²SCAN": 82.1, "PBEsol": 82.1, "LDA": 79.7, "HSE06": 92.3, "methods_agree_on_the_sign": "yes"}, "rock salt": {"r²SCAN+rVV10": 42.6, "r²SCAN": 91.3, "PBEsol": 100.1, "LDA": 80.6, "HSE06": 142.7, "methods_agree_on_the_sign": "yes"}, "zinc blende": {"r²SCAN+rVV10": -1.8, "r²SCAN": -1.4, "PBEsol": -3.8, "LDA": -5.3, "HSE06": 1.5, "methods_agree_on_the_sign": "too close to tell"}}, "lowest_of_these": {"r²SCAN+rVV10": "zinc blende or wurtzite (within 2 meV)", "r²SCAN": "zinc blende or wurtzite (within 2 meV)", "PBEsol": "zinc blende", "LDA": "zinc blende", "HSE06": "wurtzite or zinc blende (within 2 meV)"}, "changes": {"from": "ZnO, stress-free", "the layered hexagonal (held flat) phase's energy over the wurtzite phase's, in meV per formula unit": {"r²SCAN+rVV10": -35.3, "r²SCAN": -36.7, "PBEsol": -39.6, "LDA": -44.7, "HSE06": -38.9, "methods_agree_on_the_sign": "yes"}, "the rock salt phase's energy over the wurtzite phase's, in meV per formula unit": {"r²SCAN+rVV10": -109.1, "r²SCAN": -114.6, "PBEsol": -124.1, "LDA": -136.1, "HSE06": -120.7, "methods_agree_on_the_sign": "yes"}, "the zinc blende phase's energy over the wurtzite phase's, in meV per formula unit": {"r²SCAN+rVV10": -19.2, "r²SCAN": -19.4, "PBEsol": -17.8, "LDA": -18.5, "HSE06": -21.4, "methods_agree_on_the_sign": "yes"}, "the wurtzite phase's gap, in eV": {"r²SCAN+rVV10": -0.17, "r²SCAN": -0.18, "PBEsol": -0.12, "LDA": -0.15, "HSE06": -0.33, "methods_agree_on_the_sign": "yes"}, "the wurtzite phase's last filled and first empty levels, in eV": {"HSE06": [0.5, 0.17]}}, "phases": {"wurtzite": {"search": "PET-MAD relaxed 51 starts, of which 51 kept this phase, and r²SCAN+rVV10 refined 2.", "r²SCAN+rVV10": {"a_A": 3.203, "c_A": 5.126, "c_over_a": 1.601, "mean_u": 0.3808, "least_and_most_buckling_of_a_column_A": [0.53, 0.68], "volume_per_cation_site_A3": 22.77, "by_element": {"Zn": {"coordination": 3.8, "bond_A": 1.958, "bader_charge_e": 1.28}, "Li": {"coordination": 3.8, "bond_A": 1.942, "bader_charge_e": 0.89}, "Ga": {"coordination": 3.9, "bond_A": 1.858, "bader_charge_e": 1.91}, "O": {"coordination": 3.8, "bond_A": 1.937, "bader_charge_e": -1.32}}}, "r²SCAN": {"a_A": 3.214, "c_A": 5.144}, "PBEsol": {"a_A": 3.21, "c_A": 5.148}, "LDA": {"a_A": 3.167, "c_A": 5.083}, "gap_eV": {"r²SCAN+rVV10": 1.04, "r²SCAN": 1.08, "PBEsol": 0.6, "LDA": 0.66, "HSE06": 2.24}}, "layered hexagonal (held flat)": {"r²SCAN+rVV10": {"a_A": 3.403, "c_A": 4.351, "c_over_a": 1.279, "mean_u": 0.5, "least_and_most_buckling_of_a_column_A": [0.0, 0.0], "volume_per_cation_site_A3": 21.82, "by_element": {"Zn": {"coordination": 4.4, "bond_A": 2.016, "bader_charge_e": 1.31}, "Li": {"coordination": 4.3, "bond_A": 2.028, "bader_charge_e": 0.9}, "Ga": {"coordination": 4.4, "bond_A": 1.913, "bader_charge_e": 1.94}, "O": {"coordination": 4.3, "bond_A": 1.997, "bader_charge_e": -1.34}}}, "r²SCAN": {"a_A": 3.412, "c_A": 4.368}, "PBEsol": {"a_A": 3.407, "c_A": 4.38}, "LDA": {"a_A": 3.365, "c_A": 4.324}, "gap_eV": {"r²SCAN+rVV10": 0.99, "r²SCAN": 1.06, "PBEsol": 0.58, "LDA": 0.63, "HSE06": 2.19}, "last_filled_and_first_empty_levels'_shifts_from_the_wurtzite_phase_eV": {"HSE06": [0.13, 0.08]}}, "rock salt": {"search": "PET-MAD relaxed 51 starts, of which 51 kept this phase, and r²SCAN+rVV10 refined 2.", "r²SCAN+rVV10": {"a_A": 4.213, "volume_per_cation_site_A3": 18.69, "by_element": {"Zn": {"coordination": 5.8, "bond_A": 2.112, "bader_charge_e": 1.33}, "Ga": {"coordination": 5.9, "bond_A": 2.004, "bader_charge_e": 1.97}, "Li": {"coordination": 5.8, "bond_A": 2.146, "bader_charge_e": 0.9}, "O": {"coordination": 5.8, "bond_A": 2.095, "bader_charge_e": -1.37}}}, "r²SCAN": {"a_A": 4.225}, "PBEsol": {"a_A": 4.226}, "LDA": {"a_A": 4.174}, "gap_eV": {"r²SCAN+rVV10": 1.88, "r²SCAN": 1.88, "PBEsol": 1.21, "LDA": 1.43, "HSE06": 3.09}, "last_filled_and_first_empty_levels'_shifts_from_the_wurtzite_phase_eV": {"HSE06": [-0.34, 0.5]}}, "zinc blende": {"search": "PET-MAD relaxed 51 starts, of which 51 kept this phase, and r²SCAN+rVV10 refined 2.", "r²SCAN+rVV10": {"a_A": 4.497, "volume_per_cation_site_A3": 22.74, "by_element": {"Zn": {"coordination": 3.9, "bond_A": 1.959, "bader_charge_e": 1.27}, "Ga": {"coordination": 4.0, "bond_A": 1.858, "bader_charge_e": 1.9}, "Li": {"coordination": 3.8, "bond_A": 1.941, "bader_charge_e": 0.89}, "O": {"coordination": 3.9, "bond_A": 1.937, "bader_charge_e": -1.31}}}, "r²SCAN": {"a_A": 4.513}, "PBEsol": {"a_A": 4.51}, "LDA": {"a_A": 4.451}, "gap_eV": {"r²SCAN+rVV10": 1.44, "r²SCAN": 1.47, "PBEsol": 0.97, "LDA": 1.06, "HSE06": 2.67}, "last_filled_and_first_empty_levels'_shifts_from_the_wurtzite_phase_eV": {"HSE06": [-0.42, 0.01]}}}, "r²SCAN+rVV10_structure_of_the_wurtzite_phase": {"cell_A": [[9.608, 0.0, 0.0], [0.0, 11.094, 0.0], [0.0, 0.0, 10.252]], "fractional_positions": {"Zn": "0.9936 0.9935 0.9960; 0.1718 0.2435 0.0001; 0.0068 0.1675 0.2482; 0.9995 0.9987 0.5016; 0.1748 0.2443 0.5025; 0.0070 0.1631 0.7479; 0.1758 0.4138 0.7478; 0.9979 0.6698 0.2516; 0.1711 0.9262 0.2508; 0.0053 0.4966 0.5083; 0.9997 0.6694 0.7532; 0.1787 0.9245 0.7471; 0.3281 0.1644 0.2427; 0.4916 0.4105 0.2499; 0.4914 0.2411 0.5147; 0.3358 0.4997 0.9972; 0.5062 0.7601 0.9841; 0.4980 0.9272 0.2397; 0.5056 0.7637 0.5121; 0.4918 0.9251 0.7554; 0.8338 0.2421 0.9960; 0.6626 0.1634 0.2463; 0.6598 0.0010 0.4958; 0.8328 0.2439 0.5043; 0.6576 0.1656 0.7470; 0.8311 0.4138 0.7496; 0.6633 0.4979 0.9915; 0.8286 0.9195 0.2425; 0.6629 0.4983 0.5123; 0.8309 0.7549 0.5045; 0.6629 0.6679 0.7580; 0.8277 0.9178 0.7616", "Li": "0.1699 0.4132 0.2535; 0.3367 0.0025 0.9918; 0.3384 0.0032 0.4990; 0.3362 0.1655 0.7463; 0.4987 0.4171 0.7489; 0.3385 0.6677 0.7504; 0.6651 0.9960 0.9959; 0.8264 0.7546 0.0011", "Ga": "0.0029 0.4998 0.0026; 0.1733 0.7513 0.9949; 0.1657 0.7530 0.5078; 0.4961 0.2452 0.9878; 0.3344 0.6632 0.2490; 0.3310 0.4962 0.5085; 0.8353 0.4162 0.2519; 0.6675 0.6663 0.2506", "O": "0.0003 0.9992 0.1910; 0.1649 0.2569 0.1888; 0.0009 0.1667 0.4394; 0.1744 0.4223 0.4424; 0.9993 0.9950 0.6911; 0.1666 0.2515 0.6902; 0.0017 0.1646 0.9417; 0.1598 0.4217 0.9452; 0.9901 0.4997 0.1871; 0.1756 0.7428 0.1851; 0.0091 0.6685 0.4433; 0.1641 0.9037 0.4389; 0.0007 0.5006 0.6974; 0.1672 0.7481 0.6850; 0.0131 0.6610 0.9524; 0.1636 0.9052 0.9410; 0.3302 0.9992 0.1800; 0.5007 0.2526 0.1751; 0.3358 0.1681 0.4300; 0.4911 0.4261 0.4400; 0.3345 0.0037 0.6811; 0.4998 0.2570 0.6962; 0.3383 0.1712 0.9392; 0.4985 0.4099 0.9478; 0.3323 0.5074 0.1937; 0.4997 0.7363 0.1979; 0.3219 0.6625 0.4351; 0.4992 0.9141 0.4285; 0.3334 0.5062 0.6838; 0.5002 0.7505 0.6941; 0.3295 0.6684 0.9475; 0.4982 0.9214 0.9433; 0.6671 0.0023 0.1846; 0.8323 0.2607 0.1925; 0.6639 0.1730 0.4361; 0.8353 0.4202 0.4328; 0.6679 0.9998 0.6851; 0.8351 0.2482 0.6934; 0.6613 0.1742 0.9423; 0.8438 0.4205 0.9490; 0.6735 0.5012 0.1995; 0.8254 0.7430 0.1966; 0.6657 0.6638 0.4325; 0.8324 0.9163 0.4358; 0.6689 0.5010 0.6967; 0.8334 0.7479 0.6918; 0.6678 0.6630 0.9506; 0.8303 0.9123 0.9464"}}, "run_times": ["one phase's search with PET-MAD, and its r²SCAN+rVV10 relaxations in our DFT code, 6 runs (96 atoms): 89 to 276 s each on 8 vCPUs (AMD EPYC 9755, Intel Xeon).", "one route's r²SCAN+rVV10 relaxations and elastic bands in our DFT code, with starts and steps from PET-MAD (96 atoms): 508 s on 8 vCPUs (AMD EPYC 9755).", "r²SCAN+rVV10 single points in our DFT code, with a search for lower electronic states and Bader charges (96 atoms): 873 s on 8 vCPUs (AMD EPYC 9755).", "the phases, bands and saddle relaxed again in r²SCAN, in our DFT code, with steps from PET-MAD (96 atoms): 531 s on 8 vCPUs (AMD EPYC 9755).", "r²SCAN single points in our DFT code, with a search for lower electronic states (96 atoms): 153 s on 8 vCPUs (AMD EPYC 9755).", "the phases, bands and saddle relaxed again in PBEsol, in our DFT code, with steps from PET-MAD (96 atoms): 413 s on 8 vCPUs (AMD EPYC 9755).", "PBEsol single points in our DFT code, with a search for lower electronic states (96 atoms): 377 s on 8 vCPUs (AMD EPYC 9755).", "the phases, bands and saddle relaxed again in LDA, in our DFT code, with steps from PET-MAD (96 atoms): 392 s on 8 vCPUs (AMD EPYC 9755).", "LDA single points in our DFT code, with a search for lower electronic states (96 atoms): 434 s on 8 vCPUs (AMD EPYC 9755).", "HSE06 single points in our DFT code, with a search for lower electronic states (96 atoms): 62 s on one H100."]}